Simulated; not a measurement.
{"formula": "AcBeAlO4", "space_group": "I-4", "property": "effective masses", "method": {"name": "r²SCAN without spin–orbit coupling or phonons, as the bare bands' conductivity masses, averaged over each edge's carriers at 300 K", "program": "The DFT code and BoltzTraP2 26.3.1", "known_error": "In our tests against HSE06 with spin–orbit coupling, r²SCAN's mean masses were 8% off for the electrons of 12 semiconductors and 13% off for the holes of nine, which were mostly too light."}, "notes": ["A carrier's mass is the harmonic mean over directions.", "The distance to the next band is the least at one k-point, among the states within 0.1 eV of the edge.", "Spin–orbit coupling on its heavy atoms can change the masses markedly.", "The remaining notes are on the crystal's structure and ground state.", "The gap in r²SCAN is typically 20 to 30% too narrow, by our tests.", "With spin–orbit coupling a gap in r²SCAN is usually too narrow, so it needn't be nearer the real one than the gap without."], "structure": {"cell": {"a": 5.153, "c": 7.074}, "sites": [["Be", "2a", 0, 0, 0], ["Al", "2c", 0, 0.5, 0.25], ["Ac", "2d", 0, 0.5, 0.75], ["O", "8g", 0.1263, 0.2465, 0.1124]], "relaxed_in": "r²SCAN", "starting_structure": "a calculated one from the Alexandria database"}, "values": {"electron_mass_mₑ": 0.42, "electron_masses_by_direction_mₑ": {"in the ab plane": 0.43, "along c": 0.41}, "electron_density_of_states_mass_mₑ": 0.42, "effective_density_of_conduction_states_at_300_K_per_cm3": 6.8e+18, "conduction_bottom_at": "Γ", "distance_to_the_next_conduction_band_eV": 2.19, "hole_mass_mₑ": 1.9, "hole_masses_by_direction_mₑ": {"in the ab plane": 1.5, "along c": 3.6}, "hole_density_of_states_mass_mₑ": 4.3, "effective_density_of_valence_states_at_300_K_per_cm3": 2.3e+20, "valence_top_at": "Γ", "distance_to_the_next_valence_band_eV": 0.0}, "ground_state": {"method": "r²SCAN", "program": "dft", "energy_above_hull_meV_per_atom": 96, "magnetic_order": "none"}, "notes_on_the_results": {"notes": ["Two bands meet at the valence top, to within 5 meV."]}, "run_times": {"this_property": ["r²SCAN single point with band energies, 6 runs (7 atoms, 5×5×5 k-mesh): from 8 s (bands at 24 k-points) to 39 s (bands at 258 k-points) on 4 vCPUs (Intel Xeon), summing to 2.7 min.", "BoltzTraP2, band interpolation and Boltzmann transport (7 atoms, 3 bands, 533 irreducible k-points): 31 s on 4 vCPUs (Intel Xeon).", "Together these used 13 vCPU-minutes."]}}